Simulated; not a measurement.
{"formula": "Cs4K2SbAs", "space_group": "P-6m2", "property": "Mössbauer parameters", "of": {"nucleus": "121Sb"}, "method": {"name": "r²SCAN+rVV10", "program": "dft", "known_error": "In our tests its isomer shifts missed 16 measured ones by 0.5 mm/s on average, and its quadrupole couplings missed 83 measured ones of various elements, three of them Sb's, by 10% in the median."}, "notes": ["The parameters are for atoms at rest. Velocities are for the γ ray of 37.13 keV. The coupling is eQVzz, for the ground level's tabulated quadrupole moment Q of −543 mb (Stone, IAEA, INDC(NDS)-0833, 2021).", "The isomer shift is against InSb, from the density at the nucleus by a straight line that is fitted to the measured shifts of 16 sites. In our tests that line put InSb itself at +0.47 mm/s, and not at zero. How well it ranks similar crystals hasn't been tested.", "Spin–orbit coupling is left out, which can move the gradients at and beside Sb. In our tests it moved some heavy elements' by next to nothing, and Bi's in Bi₂Se₃ by over half."], "caution": "The crystal's structure or ground state is in some doubt; see the notes after the results.", "structure": {"cell": {"a": 6.042, "c": 11.67}, "sites": [["Cs", "2g", 0, 0, 0.3389], ["Cs", "2h", "1/3", "2/3", 0.1714], ["K", "1e", "2/3", "1/3", 0], ["K", "1f", "2/3", "1/3", 0.5], ["Sb", "1a", 0, 0, 0], ["As", "1d", "1/3", "2/3", 0.5]], "relaxed_in": "r²SCAN+rVV10", "starting_structure": "a calculated one from the Open Quantum Materials Database"}, "values": {"sites": {"Sb": {"isomer_shift_mm_per_s": 0.94, "quadrupole_coupling_mm_per_s": -1.14, "Vzz_1e21_V_per_m2": 2.59, "asymmetry": 0, "Vzz_axis": "along c"}}}, "ground_state": {"method": "r²SCAN+rVV10", "program": "dft", "energy_above_hull_meV_per_atom": 13, "magnetic_order": "none"}, "notes_on_the_results": {"notes": ["By Löwdin's projections, Sb's valence shell holds 1.64 s and 4.17 p electrons, of which the p orbital along the axis of Vzz holds 1.35 electrons, and the two across it 1.41 each on average. These counts move charge from anions to cations, so they compare only between sites with like neighbours, and to about 0.03 electron. In our tests an imbalance of under 0.2 electron followed the gradient poorly. In a few test crystals an s electron was worth about −19 mm/s of shift, and a p electron +1.", "The remaining notes are on the crystal's structure and ground state.", "In r²SCAN+rVV10, a gap as narrow as this crystal's is often half the real one, or less."]}, "run_times": {"this_property": ["r²SCAN+rVV10 single point with electric field gradients (8 atoms, 144 k-points): 35 s on 4 vCPUs (Intel Xeon).", "r²SCAN+rVV10 single point (8 atoms, 144 k-points): 40 s on 4 vCPUs (Intel Xeon).", "Together these used 5.0 vCPU-minutes."]}}